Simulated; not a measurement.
{"material": "amorphous SiO₂/largely crystalline HfO₂ with an oxide layer of 75% Y and 25% Gd", "family": "dipole layers between amorphous silica and largely crystalline hafnia", "design": {"dopant": "Y", "codopant": "Gd", "share": 25}, "added_cations_1e14_per_cm2": {"Gd": 1.81, "Y": 5.44}, "method": "Learned potentials made this structure. NEP89 quenched the two films, and PET-MAD relaxed them, and then, with every mass set to 25 u, melted the middle of the stack at 5000 K, held it at 3200 K for 4.5 ps, cooled it to 1400 K in 9 ps and then to 100 K, and relaxed it. r²SCAN in VASP at 420 eV (PAW, Γ point, dipole correction) then relaxed it for up to 12 steps, towards 0.12 eV/Å. Atoms tagged 0 stayed where the potentials put them, and those tagged 2 moved as one body. A threshold shift is the vacuum step of a blank, which is the same stack with a layer of HfO₂, less this stack's. The learned potential is poor for open 4f shells, so it melted Y in place of Gd, and only the DFT relaxation tells the two apart. There Gd is trivalent, with its 4f electrons held in the core, so their levels are left out of the gap. Our DFT code has no PAW file of Eu, Gd or Yb with 4f in the core, so VASP calculated these cells. The undoped ones are our DFT code's.", "check_against_measurements": "This method missed its check: for six elements, differences between mean shifts were 0.32 V off, where 0.25 was allowed and predicting no change gives 0.44. That supports a large change's direction, and not its size. The other quantities are unchecked. Measured with Gd alone, in other stacks: about −0.35 V from a cap of unknown dose, though +0.11 V without the gate's silicon overlayer (Caraveo-Frescas et al., Applied Physics Letters, 2012). Measured with Y alone, in other stacks: −0.14 V for 0.1 nm of its oxide, and −0.22 V for 0.7 nm (Zheng et al., IEEE Transactions on Electron Devices, 2022).", "limits": "There is no silicon channel, gate metal or fixed charge, and the layer was put at the interface by hand. The potentials have no explicit long-range electrostatics. PET-MAD's energies favour large dipoles more than r²SCAN's do, so it probably exaggerates differences between layers. The slab's free faces can set its gap. The melt's height is fixed by an assumed volume for each oxide, which the added thickness mostly repeats.", "note": "This is one small glass. Its step scatters from glass to glass by 0.6 to 1.2 V, depending on the layer, so only the mean of many is a prediction. A state's shares are of its weight inside VASP's PAW spheres, and another division would give other shares.", "zero_of_the_shifts": "The blank only adds HfO₂ to HfO₂, which should shift nothing, yet its vacuum step lies 0.26 ± 0.05 V from that of the stack with no layer, for an unknown cause. So the zero of these shifts is unsure by about that much, and those from the blank were mostly more negative than the measured ones.", "threshold_shift_of_all_cells_V": {"mean": -0.417, "standard_error": 0.066, "cells": 128, "mean_from_the_stack_with_no_layer": -0.152}, "r2SCAN": {"vacuum_step_hafnia_less_silica_eV": -0.47, "slab_gap_eV": 3.869, "highest_filled_state_shares": {"O": 0.93, "Si": 0.0, "Hf": 0.07, "Y": 0.0, "Gd": 0.0}, "lowest_empty_state_shares": {"O": 0.24, "Si": 0.07, "Hf": 0.12, "Y": 0.51, "Gd": 0.06}, "threshold_shift_V": -0.584, "largest_force_left_eV_per_angstrom": 0.554, "dopants": {"Gd": {"effective_coordination_number": 5.5, "oxygen_bond_angstrom": 2.319, "share_of_its_oxygens_on_Si": 0.15, "share_of_its_oxygens_on_Hf": 0.92}, "Y": {"effective_coordination_number": 5.16, "oxygen_bond_angstrom": 2.253, "share_of_its_oxygens_on_Si": 0.36, "share_of_its_oxygens_on_Hf": 0.68}}, "Si_O_Si_bridges": 44, "oxygens_on_one_Si": 9, "O_O_bonds": 0}, "structure_from_the_learned_potentials": {"cell_angstrom": [10.5, 10.5, 29.0], "elements": "O Si O O O Si Si Si Si O O Si O O Si O O Si O O O Si O O O O O Si Si Si O O O O O Si O Si O Si O O O Si Si O O O Si Si O O Si O Si O O O O O O Si O O Si O O O O O O Si Hf O O Hf O Hf O Hf O O Hf O Hf O O O O O Hf Hf Hf O O Hf O O O Hf O Hf O Hf O O O O Hf Hf Hf Hf O Hf O O O Hf O O O O O Hf O Hf O O O O Hf O O O O Hf O O O O O Hf O O O O Y O Y O Y O Y O Y O O O Gd O O O Gd Y", "tags": "00010110100001111010110111100011010001011100000110011110100001100101011122221121112222111111222122112222111122111222211221212211111221112122221111111111111111111111", "positions_angstrom": [[9.705, 2.914, 5.174], [5.353, 4.503, 6.585], [2.316, 9.972, 5.699], [7.319, 3.537, 10.605], [0.91, 6.389, 7.515], [10.499, 4.973, 12.992], [8.446, 8.768, 11.442], [0.956, 6.766, 5.916], [0.124, 7.029, 10.88], [6.154, 0.969, 7.781], [7.594, 1.298, 5.612], [10.492, 2.656, 8.325], [0.578, 3.699, 7.229], [7.901, 8.523, 9.923], [6.127, 10.42, 11.613], [1.53, 7.165, 9.978], [2.388, 9.893, 9.985], [9.18, 1.547, 5.951], [4.163, 2.064, 9.228], [6.654, 5.392, 6.206], [1.161, 3.857, 13.255], [2.264, 2.789, 12.688], [1.204, 1.643, 8.703], [1.416, 1.506, 12.192], [0.668, 6.178, 12.128], [5.772, 1.352, 12.138], [9.912, 5.488, 14.395], [7.882, 5.614, 7.211], [3.874, 9.891, 6.236], [2.011, 6.292, 8.701], [9.278, 4.467, 12.058], [6.684, 6.159, 10.036], [5.508, 2.968, 6.068], [3.482, 2.633, 13.777], [10.183, 0.298, 5.601], [0.75, 9.684, 6.165], [4.953, 0.424, 5.533], [7.98, 6.995, 9.474], [9.308, 1.839, 7.55], [3.666, 3.582, 9.807], [10.463, 0.217, 10.336], [3.06, 3.282, 11.344], [0.666, 5.363, 5.092], [6.073, 1.426, 6.215], [3.725, 6.947, 6.398], [9.153, 5.271, 6.367], [5.13, 4.514, 8.206], [2.553, 4.742, 9.215], [8.907, 3.352, 10.938], [10.303, 4.247, 5.908], [4.221, 5.457, 5.941], [9.904, 3.379, 9.648], [1.157, 0.057, 9.197], [10.097, 10.443, 13.05], [6.409, 4.574, 9.532], [3.804, 10.355, 7.8], [9.253, 1.999, 11.75], [2.442, 7.147, 5.462], [4.506, 8.368, 6.161], [0.769, 9.697, 7.798], [0.193, 8.203, 5.699], [10.307, 10.322, 14.652], [9.36, 1.142, 19.999], [7.91, 7.113, 7.862], [4.909, 0.551, 8.75], [10.06, 8.442, 11.394], [7.689, 4.542, 8.432], [5.394, 10.197, 10.042], [3.37, 6.848, 7.994], [0.884, 0.948, 15.182], [9.443, 6.384, 9.956], [10.449, 0.91, 11.805], [0.66, 6.494, 23.469], [0.652, 2.492, 21.901], [0.66, 5.017, 22.085], [4.158, 1.24, 23.481], [6.021, 5.274, 16.684], [4.338, 7.851, 19.715], [2.41, 5.344, 23.901], [3.996, 2.168, 19.721], [6.449, 5.099, 13.227], [6.322, 2.889, 15.02], [5.908, 3.903, 22.375], [5.91, 0.092, 23.907], [0.657, 1.237, 23.481], [7.656, 10.271, 22.087], [8.869, 0.203, 15.377], [1.87, 6.505, 17.035], [8.826, 6.12, 16.852], [9.498, 8.98, 20.213], [6.044, 7.062, 13.015], [7.593, 1.57, 15.974], [7.659, 6.493, 23.472], [4.155, 7.741, 21.893], [0.658, 10.272, 22.079], [0.539, 2.383, 19.758], [2.407, 2.534, 23.855], [7.654, 2.493, 21.895], [2.184, 1.092, 19.804], [5.909, 10.314, 18.253], [5.911, 7.783, 23.849], [7.658, 1.242, 23.479], [4.159, 10.268, 22.092], [2.408, 3.902, 22.379], [7.803, 1.119, 17.992], [6.607, 7.227, 14.9], [0.355, 1.076, 17.89], [0.133, 6.05, 19.316], [5.908, 9.155, 22.377], [9.408, 9.158, 22.365], [0.413, 2.496, 16.364], [5.81, 4.792, 18.59], [5.38, 9.148, 12.291], [4.159, 6.488, 23.476], [2.402, 7.786, 23.846], [9.401, 2.538, 23.857], [7.654, 7.743, 21.886], [0.556, 7.835, 19.776], [7.27, 6.162, 19.03], [9.41, 5.348, 23.899], [4.158, 5.017, 22.086], [0.261, 3.677, 18.13], [9.409, 7.788, 23.836], [8.968, 5.134, 18.641], [4.155, 2.489, 21.896], [2.407, 9.154, 22.371], [5.837, 0.616, 16.327], [4.318, 3.387, 18.083], [7.585, 3.638, 18.261], [7.642, 9.149, 17.933], [9.264, 10.16, 18.562], [9.41, 0.094, 23.897], [5.909, 5.342, 23.9], [5.868, 1.194, 19.759], [2.465, 8.682, 19.906], [7.62, 2.316, 19.799], [2.404, 0.091, 23.9], [5.766, 9.091, 20.208], [7.658, 5.02, 22.084], [0.661, 7.742, 21.882], [5.905, 2.534, 23.85], [9.407, 3.905, 22.38], [4.228, 5.974, 19.123], [4.826, 8.568, 17.865], [7.742, 10.205, 11.71], [2.247, 3.23, 16.393], [7.596, 4.87, 15.089], [0.324, 8.885, 18.039], [4.296, 2.326, 15.981], [2.361, 3.612, 20.135], [5.353, 3.342, 12.558], [0.281, 8.865, 15.059], [3.795, 8.454, 10.847], [4.248, 6.875, 12.132], [0.177, 6.967, 15.927], [3.994, 0.811, 18.019], [5.039, 4.248, 10.483], [5.888, 3.629, 20.291], [6.763, 7.37, 16.993], [9.31, 3.714, 20.266], [9.04, 3.052, 15.787], [7.829, 7.614, 12.357], [2.166, 10.218, 18.104], [2.352, 4.792, 18.09]]}, "structure_after_r2SCAN": {"cell_angstrom": [10.5, 10.5, 29.0], "elements": "O Si O O O Si Si Si Si O O Si O O Si O O Si O O O Si O O O O O Si Si Si O O O O O Si O Si O Si O O O Si Si O O O Si Si O O Si O Si O O O O O O Si O O Si O O O O O O Si Hf O O Hf O Hf O Hf O O Hf O Hf O O O O O Hf Hf Hf O O Hf O O O Hf O Hf O Hf O O O O Hf Hf Hf Hf O Hf O O O Hf O O O O O Hf O Hf O O O O Hf O O O O Hf O O O O O Hf O O O O Y O Y O Y O Y O Y O O O Gd O O O Gd Y", "tags": "00010110100001111010110111100011010001011100000110011110100001100101011122221121112222111111222122112222111122111222211221212211111221112122221111111111111111111111", "positions_angstrom": [[9.705, 2.914, 5.174], [5.353, 4.503, 6.585], [2.316, 9.972, 5.699], [7.205, 3.361, 10.444], [0.91, 6.389, 7.515], [10.215, 4.974, 12.94], [8.363, 8.695, 11.475], [0.956, 6.766, 5.916], [0.067, 7.023, 10.856], [6.154, 0.969, 7.781], [7.594, 1.298, 5.612], [10.492, 2.656, 8.325], [0.578, 3.699, 7.229], [7.741, 8.418, 9.987], [6.051, 10.329, 11.688], [1.501, 7.122, 9.997], [2.234, 9.907, 10.016], [9.18, 1.547, 5.951], [4.133, 2.056, 9.151], [6.654, 5.392, 6.206], [0.804, 3.774, 12.931], [1.906, 2.74, 12.402], [1.204, 1.643, 8.703], [1.168, 1.4, 11.948], [0.454, 6.214, 12.179], [5.728, 1.143, 12.51], [9.758, 5.342, 14.434], [7.882, 5.614, 7.211], [3.874, 9.891, 6.236], [2.011, 6.292, 8.701], [9.008, 4.532, 11.942], [6.68, 6.058, 10.112], [5.508, 2.968, 6.068], [3.01, 2.541, 13.556], [10.183, 0.298, 5.601], [0.75, 9.684, 6.165], [4.953, 0.424, 5.533], [7.944, 6.926, 9.474], [9.308, 1.839, 7.55], [3.598, 3.563, 9.706], [10.212, 0.203, 10.161], [2.856, 3.201, 11.156], [0.666, 5.363, 5.092], [6.073, 1.426, 6.215], [3.725, 6.947, 6.398], [9.153, 5.271, 6.367], [5.13, 4.514, 8.206], [2.525, 4.729, 9.115], [8.773, 3.343, 10.867], [10.303, 4.247, 5.908], [4.221, 5.457, 5.941], [9.879, 3.356, 9.655], [1.045, 0.065, 9.182], [9.85, 10.384, 12.91], [6.347, 4.494, 9.518], [3.804, 10.355, 7.8], [9.055, 1.996, 11.704], [2.442, 7.147, 5.462], [4.506, 8.368, 6.161], [0.769, 9.697, 7.798], [0.193, 8.203, 5.699], [9.753, 10.334, 14.515], [8.124, 1.196, 19.536], [7.91, 7.113, 7.862], [4.909, 0.551, 8.75], [9.984, 8.452, 11.299], [7.689, 4.542, 8.432], [5.339, 10.297, 10.106], [3.37, 6.848, 7.994], [0.23, 1.008, 15.154], [9.431, 6.369, 9.894], [10.179, 0.846, 11.655], [-0.552, 6.526, 22.936], [-0.56, 2.524, 21.368], [-0.552, 5.049, 21.552], [2.946, 1.272, 22.949], [4.699, 5.326, 16.251], [3.052, 7.943, 19.199], [1.198, 5.375, 23.368], [2.783, 2.145, 19.258], [6.163, 4.872, 12.968], [5.371, 2.863, 14.822], [4.696, 3.935, 21.842], [4.698, 0.124, 23.375], [-0.556, 1.269, 22.948], [6.444, 10.302, 21.554], [8.209, 0.104, 15.026], [0.538, 6.922, 17.482], [7.78, 6.145, 16.527], [8.37, 9.036, 19.703], [5.907, 6.818, 12.574], [6.584, 1.335, 15.392], [6.446, 6.525, 22.939], [2.943, 7.772, 21.361], [-0.554, 10.304, 21.547], [-0.667, 2.384, 19.273], [1.195, 2.566, 23.323], [6.441, 2.525, 21.363], [1.001, 1.161, 19.174], [4.703, 10.326, 17.76], [4.699, 7.815, 23.316], [6.445, 1.273, 22.947], [2.947, 10.3, 21.56], [1.196, 3.933, 21.847], [6.671, 1.224, 17.418], [5.941, 7.04, 14.485], [-0.898, 1.211, 17.456], [-1.309, 6.111, 19.215], [4.696, 9.187, 21.844], [8.195, 9.19, 21.833], [-0.635, 2.69, 15.995], [4.587, 4.873, 18.181], [5.312, 8.977, 12.169], [2.947, 6.52, 22.944], [1.19, 7.818, 23.314], [8.188, 2.569, 23.325], [6.442, 7.775, 21.354], [-0.564, 7.872, 19.192], [5.975, 6.301, 18.562], [8.197, 5.38, 23.366], [2.945, 5.049, 21.553], [-0.861, 3.798, 17.694], [8.196, 7.82, 23.304], [7.697, 5.272, 18.363], [2.943, 2.521, 21.363], [1.195, 9.186, 21.839], [4.811, 0.476, 15.777], [3.131, 3.443, 17.735], [6.38, 3.78, 17.754], [6.446, 9.229, 17.449], [8.058, 10.221, 18.11], [8.197, 0.125, 23.364], [4.696, 5.373, 23.367], [4.69, 1.249, 19.209], [1.263, 8.82, 19.474], [6.427, 2.38, 19.263], [1.192, 0.123, 23.367], [4.503, 9.162, 19.656], [6.446, 5.052, 21.551], [-0.552, 7.774, 21.35], [4.693, 2.566, 23.318], [8.194, 3.937, 21.848], [3.022, 6.03, 18.735], [3.581, 8.62, 17.329], [7.659, 10.143, 11.691], [1.188, 3.467, 15.994], [6.585, 4.734, 15.107], [-0.987, 8.97, 17.496], [3.285, 2.374, 15.712], [1.164, 3.638, 19.665], [4.974, 3.135, 12.53], [-0.063, 8.973, 15.031], [3.692, 8.484, 10.709], [4.128, 6.752, 11.7], [-0.825, 7.129, 15.813], [2.856, 0.863, 17.45], [4.949, 4.164, 10.458], [4.749, 3.672, 19.798], [5.524, 7.432, 16.534], [8.08, 3.718, 19.747], [8.008, 2.908, 15.284], [7.809, 7.567, 12.458], [0.909, 10.282, 17.26], [1.222, 4.851, 17.793]]}, "run_times": ["melt and quench of 2 cells with the learned potential PET-MAD, 64 runs (164 atoms): 2,762 to 4,802 s each on 4 vCPUs (AMD EPYC, Intel Xeon).", "r²SCAN relaxation in VASP, 128 runs (164 atoms): 996 to 7,577 s each on 16 vCPUs (AMD EPYC, Intel Xeon).", "HSE06 single point in VASP, 4 runs (164 atoms): 1,537 to 2,194 s each on 16 vCPUs (AMD EPYC, Intel Xeon)."]}